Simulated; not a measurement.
{"formula": "CsTlCu2I4", "space_group": "I222", "property": "refractive index and optical absorption", "method": {"name": "r²SCAN+rVV10 by independent particles, moved to HSE06's gap, without excitons, local fields, phonons or spin–orbit coupling", "program": "dft", "known_error": "In our tests on 54 crystals with direct gaps over 1.2 eV, it missed the refractive index measured below the gap by 3% on average, while Abbe numbers were about a quarter too high, and absorption near the edge was often only half the measured."}, "notes": ["If p, d or f levels of Tl and I form a band edge, spin–orbit coupling mixes them, which can brighten a weak or forbidden transition, though not one that parity forbids.", "The onsets share the error of HSE06's gap. In our tests on ten halides of Tl or Pb, HSE06 without spin–orbit coupling missed the measured gap by 0.3 eV on average, either way.", "In our tests on five halides of Tl or Pb, HSE06's gap with the coupling was 0.4 to 1.0 eV narrower than the measured one.", "Coordinates of k are in the reciprocal axes of the conventional cell.", "The remaining notes are on the crystal's structure and ground state.", "r²SCAN binds monovalent Cu in halides too weakly against divalent Cu and the metal, by 0.3 to 0.5 eV for each Cu atom in our tests against measurement. So it makes the real CuCl, CuBr and CuI unstable, and halides with less Cu too stable.", "r²SCAN+rVV10 puts Cu's and Ag's filled d levels too high, so such a compound's gap is typically 1 to 2 eV too narrow, and can close.", "With spin–orbit coupling a gap in r²SCAN+rVV10 is usually too narrow, so it needn't be nearer the real one than the gap without."], "caution": "Some of these results are doubtful; see the notes after them.", "values": {"refractive_index_at_long_wavelengths": 2.06, "electronic_permittivity": 4.22, "refractive_index_at_589_nm": 2.15, "refractive_index_at_589_nm_by_polarisation": {"along a": 2.19, "along b": 2.13, "along c": 2.12}, "birefringence_at_long_wavelengths": 0.068, "birefringence_at_589_nm": 0.069, "abbe_number": 15, "onset_of_direct_absorption_at_1_per_μm_eV": 3.85, "onset_above_band_gap_eV": 0.07, "onset_of_direct_absorption_at_10_per_μm_eV": 3.87, "direct_absorption_at_589_nm_per_μm": 0, "efficiency_of_an_ideal_solar_cell_0.5_μm_thick_by_direct_absorption_percent": 0.2}, "structure": {"cell": {"a": 8.341, "b": 8.48, "c": 8.818}, "sites": [["Cs", "2a", 0, 0, 0], ["Tl", "2d", 0, 0.5, 0], ["Cu", "4h", 0.5, 0.3508, 0], ["I", "8k", 0.2044, 0.2129, 0.3135]], "relaxed_in": "r²SCAN+rVV10", "starting_structure": "a calculated one from the Alexandria database"}, "ground_state": {"method": "r²SCAN+rVV10", "program": "dft", "energy_above_hull_meV_per_atom": 100, "magnetic_order": "none"}, "notes_on_the_results": {"notes": ["Every transition is moved up by 1.03 eV, which makes the least direct gap 3.85 eV, as in HSE06. The band gap in HSE06 is 3.78 eV, and without phonons nothing is absorbed between the two.", "The transition across r²SCAN+rVV10's least direct gap, at a point near k = (0, 0, 0.44), is weak: its Kane energy 2|p|²/m is 0.84 eV, as a mean over polarisations (0.21 along a, 2.3 along b and 0.00 along c). The first transition at that point whose mean Kane energy is 1 eV or more lies 2.25 eV higher. But absorption is strong just above that gap, so the transition across the least direct gap doesn't describe the edge.", "The polarisations' onsets lie close together: their spread, from where one reaches 1 per μm to where all do, is 0.01 eV.", "Up to 11 eV, the mean ε₂, smoothed by 0.1 eV, has 5 peaks, of which the lowest in energy and the most prominent are 3.4 at 4.0 eV, 4.1 at 4.7 eV, 6.0 at 5.7 eV and 4.5 at 7.5 eV.", "Spin–orbit coupling, which is left out, narrows the least direct gap by 0.71 eV, and may move the onsets by as much. A solar cell's efficiency could be far from this one."]}, "run_times": {"this_property": ["HSE06 single point with band energies (8 atoms, 3×3×3 k-mesh, bands at 8 k-points): 36 s on 16 vCPUs (Intel Xeon).", "r²SCAN+rVV10 single point with independent-particle optics (8 atoms, 4×4×4 k-mesh, 117 bands, k·p interpolation between the k-points): 34 s on 4 vCPUs (AMD EPYC).", "r²SCAN+rVV10 single point with independent-particle optics (8 atoms, 4×4×4 k-mesh, 1 k-point for the optics, 21 empty bands): 48 s on 4 vCPUs (Intel Xeon).", "Together these used 15 vCPU-minutes."]}}